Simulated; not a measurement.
{"subject": "A step of wet etching: the Si–N bond of Si(NH₂)₂F–NHSiH₃, attacked in water by NH₂O⁻, with 3 further water molecules", "context": "The cluster is a free molecule that stands for one site of silicon nitride, with no lattice to hold it. The etchant is met in alkalis with hydroxylamine. Clusters and etchants are crossed systematically, so this needn't be a workable etch, and one step's rate isn't a film's etch rate.", "cluster_smiles": "N[Si:1](N)(F)[NH:2][SiH3]", "etchant_smiles": "[O-:3]N", "numbered_atoms": "1 is the centre, 2 leaves it, and 3 or an atom like it attacks. Protons on N, O, S and halogens are free to move, so the names are of the starting forms.", "total_charge": -1, "method": {"search": "A learned potential (OrbMol-v2), with a correction for the solvent that we fitted to DFT, searched at random for the complexes, intermediates and saddles, with protons passing directly or by way of the other molecules. It kept only paths on which the named etchant breaks the named bond, though a water may bind the centre too, and which leave the cluster's other bonds whole. So an attack by another of the molecules, on another bond or on a capping group may be faster. Most of that search ran on a quicker network that we taught to copy the potential, which then refined the lowest. All structures are closed shells, so no path by way of radicals, or of the solid's own electrons and holes, was searched.", "structures_and_vibrations": "B3LYP-D4 in PySCF, in a C-PCM continuum of water with SMD's radii (but at least 2 Å for metals), then converged the lowest candidates, followed each saddle downhill to both its ends by relaxations in short steps, and gave the vibrations, by differences of its forces. Its basis is def2-SVP on H to F, and def2-TZVP on heavier atoms without the main groups' f functions, with diffuse functions on N, chalcogens and halogens. Every structure, vibration and energy here is from DFT or beyond. ", "energies": "Final energies are single points by PySCF, in the def2-TZVPD basis with density fitting, in SMD's continuum of water at 25 °C, with SMD18's radii for Br and I and at least 2 Å for each metal. Elements past Kr have def2's scalar-relativistic core potentials, and there is no other relativity, no spin–orbit coupling and no counterpoise correction. The second continuum is C-PCM, with 1.2 times the van der Waals radii (1.32 Å for H, and at least 2.4 Å for metals) and no surface tensions. The values in a vacuum are on the same structures. There most ions with two or more negative charges don't bind their last electrons, which only the basis holds in. CCSD(T) is a composite estimate of its basis limit in a vacuum, with ωB97M-V's solvation energy added: Hartree–Fock in quadruple zeta, MP2's correlation extrapolated from triple and quadruple zeta (both by PySCF), and Psi4's DLPNO-CCSD(T) less its local MP2 in triple zeta, with its normal cut-offs, but for a tight one on pairs and looser ones on triples. The bases are jun-cc-pV(n+d)Z for H, B to F and Al to Cl, cc-pwCVnZ for the d block, and aug-cc-pwCVnZ less its highest diffuse shell for the heavier p block, with core potentials from Cu on. The d block's outer cores and the heavier p block's d shells are correlated, and other cores are frozen. On 14 small reactions of ours, the local approximation was 0.014 eV (0.6% of their mean size) from canonical CCSD(T) on average, and at most 0.04 eV (3%), and bound every complex a little too weakly.", "charges_and_bond_orders": "Charges, Wiberg's bond orders (both in intrinsic atomic orbitals) and frontier levels are ωB97M-V's in SMD. Atoms are numbered by their lines in that point's own structure, and angles are in degrees.", "free_energies": "A free energy adds to each method's energy the zero-point and thermal terms of a rigid rotor and harmonic oscillator, with Grimme's free-rotor entropy for soft modes, at 1 mol/L. Each state is the lowest arrangement that was found for it, with no symmetry number or entropy of conformers, so values are for one bond. Changes of conformer and of hydrogen bonds, the moves of protons away from an intermediate's centre or within the reactants' and products' complexes, and a metal's uptake of water are all taken to be fast.", "barriers_and_rates": "The barrier is the largest rise in free energy along the path, from the separate reactants, their complex, or any intermediate that is reached before that rise's top. B3LYP-D4, with estimated thermal terms, judges which minima off the path are so reached. But where such a minimum seemed deep enough to raise the barrier, and its way in lay within about 30 kJ/mol of that top, ωB97M-V at 25 °C settles it for all methods. Every method's barrier is along the path that is lowest by ωB97M-V, which needn't be its own lowest. Rates are Eyring's, with no tunnelling or recrossing. The continuum is that of pure water at 25 °C at every temperature, which is a rough stand-in for a hot or concentrated bath, and its own entropy is counted in the energy. Bringing molecules together costs a gas's entropy here, so a barrier from the separate reactants probably grows too fast with temperature, by roughly 15 kJ/mol in 100 K, and these rates give no reliable activation energy."}, "known_errors": "These calculations missed their check against measurements, in every method. On 31 measured rates of molecules in water, ωB97M-V's barriers are 13 kJ/mol (17%) off on average, which is over a hundredfold in rate. It orders 49 of 53 clearly different pairs of molecules' rates rightly, but its differences are about as far off as the measured ones are large. Against 19 etch rates of Si, Ge and their compounds, each taken as one site's barrier, it's 27 kJ/mol (30%) off, and orders only 16 of 21 clear pairs rightly, so it doesn't predict selectivities. Its 22 activation energies are 30 kJ/mol (51%) too low on average. No molecule tested an oxidation, fluoride's attack on Si, or any bond of Si or Ge but Si–O, and nothing tested HfO₂, ZrO₂, a low-k film or any III–V compound but AlN. For Si–N bonds, ωB97M-V's barriers are 38 kJ/mol (40%) too low on average against six etch rates of silicon nitride, and they wrongly make it faster than silica in dilute HF. In our own tests, three new searches in place of the one, with an earlier and less thorough way of following them up, moved 102 barriers by 4 kJ/mol (6%) on average, 13 of them by over 10, and by at most 26. Converging and vibrating the structures again in a triple-zeta basis on every atom moved 21 smaller cases' barriers by 1.2 kJ/mol (1.4%) on average, and by at most 4. The forces leave out the grid's response. Adding it, on a finer grid, moved 34 structures' free energies by 0.3 kJ/mol on average (0.4% of a typical barrier), and by at most 3.", "separate_reactants": {"about": "The zero of every level is the cluster alone at 1 mol/L, and the etchant together with its waters at 1 mol/L, each in the continuum. The etchant's waters are arranged as in a further search, for forms with fewer hydrogen bonds, whose softer vibrations lower the free energy. ", "cluster": {"centre": "Si2", "centre's_charge": 1.85, "centre's_neighbours": [{"atoms": "Si2–N5", "group": "NH(Si), which leaves", "length_ang": 1.715, "bond_order": 0.76, "charge": -1.21, "hydrogen_bonds_accepted": 0}, {"atoms": "Si2–N1", "group": "NH₂", "length_ang": 1.704, "bond_order": 0.82, "charge": -1.06, "hydrogen_bonds_accepted": 0, "angle_from_the_leaving_atom": 121}, {"atoms": "Si2–N3", "group": "NH₂", "length_ang": 1.691, "bond_order": 0.86, "charge": -1.05, "hydrogen_bonds_accepted": 0, "angle_from_the_leaving_atom": 106}, {"atoms": "Si2–F4", "group": "F", "length_ang": 1.635, "bond_order": 0.59, "charge": -0.6, "hydrogen_bonds_accepted": 0, "angle_from_the_leaving_atom": 104}], "highest_filled_eV": -9.524, "lowest_empty_eV": 0.815}, "etchant_with_its_waters": {"molecules": "H₂NO⁻ + 3 H₂O", "highest_filled_eV": -8.154, "imaginary_modes_counted_as_real_per_cm": ["20i"]}}, "mechanism": "associative: the centre takes a new group, and the bond breaks afterwards", "lowest_path_found": [{"point": "the reactants' complex", "molecules": "Si₂H₈N₃F + H₂NO⁻ + 3 H₂O", "free_energy_at_25_C_kJ_per_mol": {"ωB97M-V": 26.5, "PBE0-D3(BJ)": 19.7, "r²SCAN-D4": 20.5, "LC-ωPBE-D3(BJ)": 28.0, "ωB97M-V in C-PCM": 30.9}, "energy_without_thermal_terms_by_ωB97M-V_kJ_per_mol": -38.8, "centre": "Si2", "centre's_charge": 1.84, "centre's_neighbours": [{"atoms": "Si2–N5", "group": "NH(Si), which leaves", "length_ang": 1.693, "bond_order": 0.83, "charge": -1.22, "hydrogen_bonds_accepted": 0}, {"atoms": "Si2–N1", "group": "NH₂", "length_ang": 1.717, "bond_order": 0.79, "charge": -1.03, "hydrogen_bonds_accepted": 1, "angle_from_the_leaving_atom": 114}, {"atoms": "Si2–N3", "group": "NH₂", "length_ang": 1.7, "bond_order": 0.84, "charge": -1.05, "hydrogen_bonds_accepted": 0, "angle_from_the_leaving_atom": 109}, {"atoms": "Si2–F4", "group": "F", "length_ang": 1.645, "bond_order": 0.57, "charge": -0.59, "hydrogen_bonds_accepted": 1, "angle_from_the_leaving_atom": 108}]}, {"point": "saddle 1", "what": "Between the two ends of its descents, Si2–O11 forms.", "unstable_mode_per_cm": "95i", "that_mode_mostly_changes": ["Si2–O11"], "free_energy_at_25_C_kJ_per_mol": {"ωB97M-V": 53.1, "PBE0-D3(BJ)": 53.4, "r²SCAN-D4": 49.7, "LC-ωPBE-D3(BJ)": 58.3, "ωB97M-V in C-PCM": 47.8}, "energy_without_thermal_terms_by_ωB97M-V_kJ_per_mol": -20.5, "centre": "Si2", "centre's_charge": 1.82, "centre's_neighbours": [{"atoms": "Si2–N5", "group": "NH(Si), which leaves", "length_ang": 1.712, "bond_order": 0.78, "charge": -1.21, "hydrogen_bonds_accepted": 0}, {"atoms": "Si2–N1", "group": "NH₂", "length_ang": 1.729, "bond_order": 0.77, "charge": -1.01, "hydrogen_bonds_accepted": 1, "angle_from_the_leaving_atom": 115}, {"atoms": "Si2–N3", "group": "NH₂", "length_ang": 1.711, "bond_order": 0.81, "charge": -1.05, "hydrogen_bonds_accepted": 0, "angle_from_the_leaving_atom": 113}, {"atoms": "Si2–F4", "group": "F", "length_ang": 1.657, "bond_order": 0.56, "charge": -0.62, "hydrogen_bonds_accepted": 0, "angle_from_the_leaving_atom": 106}, {"atoms": "Si2–O11", "group": "OH", "length_ang": 2.708, "bond_order": 0.11, "charge": -0.93, "hydrogen_bonds_accepted": 2, "angle_from_the_leaving_atom": 82}]}, {"point": "intermediate 1", "what": "an adduct", "molecules": "Si₂H₉N₃OF⁻ + H₃NO + 2 H₂O", "free_energy_at_25_C_kJ_per_mol": {"ωB97M-V": -9.4, "PBE0-D3(BJ)": -4.3, "r²SCAN-D4": -9.7, "LC-ωPBE-D3(BJ)": -4.3, "ωB97M-V in C-PCM": -10.3}, "energy_without_thermal_terms_by_ωB97M-V_kJ_per_mol": -100.8, "centre": "Si2", "centre's_charge": 1.77, "centre's_neighbours": [{"atoms": "Si2–N5", "group": "NH(Si), which leaves", "length_ang": 1.754, "bond_order": 0.72, "charge": -1.18, "hydrogen_bonds_accepted": 0}, {"atoms": "Si2–N1", "group": "NH₂", "length_ang": 1.74, "bond_order": 0.78, "charge": -1.05, "hydrogen_bonds_accepted": 0, "angle_from_the_leaving_atom": 120}, {"atoms": "Si2–N3", "group": "NH₂", "length_ang": 1.777, "bond_order": 0.68, "charge": -0.99, "hydrogen_bonds_accepted": 1, "angle_from_the_leaving_atom": 119}, {"atoms": "Si2–F4", "group": "F", "length_ang": 1.821, "bond_order": 0.38, "charge": -0.63, "hydrogen_bonds_accepted": 1, "angle_from_the_leaving_atom": 86}, {"atoms": "Si2–O11", "group": "OH", "length_ang": 1.775, "bond_order": 0.55, "charge": -0.92, "hydrogen_bonds_accepted": 1, "angle_from_the_leaving_atom": 95}]}, {"point": "saddle 2", "what": "Between the two ends of its descents, H12 moves from O7 to N1.", "unstable_mode_per_cm": "704i", "that_mode_mostly_changes": ["O7–H12", "N1–H12"], "free_energy_at_25_C_kJ_per_mol": {"ωB97M-V": 8.1, "PBE0-D3(BJ)": 6.4, "r²SCAN-D4": -1.3, "LC-ωPBE-D3(BJ)": 8.7, "ωB97M-V in C-PCM": 5.8}, "energy_without_thermal_terms_by_ωB97M-V_kJ_per_mol": -65.3, "centre": "Si2", "centre's_charge": 1.79, "centre's_neighbours": [{"atoms": "Si2–N5", "group": "NH(Si), which leaves", "length_ang": 1.746, "bond_order": 0.74, "charge": -1.18, "hydrogen_bonds_accepted": 0}, {"atoms": "Si2–N1", "group": "NH₃", "length_ang": 1.83, "bond_order": 0.57, "charge": -0.87, "hydrogen_bonds_accepted": 0, "angle_from_the_leaving_atom": 117}, {"atoms": "Si2–N3", "group": "NH₂", "length_ang": 1.734, "bond_order": 0.79, "charge": -1.03, "hydrogen_bonds_accepted": 0, "angle_from_the_leaving_atom": 126}, {"atoms": "Si2–F4", "group": "F", "length_ang": 1.77, "bond_order": 0.43, "charge": -0.66, "hydrogen_bonds_accepted": 0, "angle_from_the_leaving_atom": 88}, {"atoms": "Si2–O11", "group": "OH", "length_ang": 1.772, "bond_order": 0.55, "charge": -0.93, "hydrogen_bonds_accepted": 1, "angle_from_the_leaving_atom": 95}], "other_changing_bonds": [{"atoms": "N1–H12", "length_ang": 1.23, "bond_order": 0.5}, {"atoms": "O7–H12", "length_ang": 1.288, "bond_order": 0.37}]}, {"point": "intermediate 2", "what": "an adduct", "molecules": "Si₂H₁₀N₃OF + H₂NO⁻ + 2 H₂O", "free_energy_at_25_C_kJ_per_mol": {"ωB97M-V": -4.5, "PBE0-D3(BJ)": -7.1, "r²SCAN-D4": -13.6, "LC-ωPBE-D3(BJ)": -4.1, "ωB97M-V in C-PCM": 0.2}, "energy_without_thermal_terms_by_ωB97M-V_kJ_per_mol": -91.0, "centre": "Si2", "centre's_charge": 1.79, "centre's_neighbours": [{"atoms": "Si2–N5", "group": "NH(Si), which leaves", "length_ang": 1.744, "bond_order": 0.74, "charge": -1.18, "hydrogen_bonds_accepted": 0}, {"atoms": "Si2–N1", "group": "NH₂", "length_ang": 1.75, "bond_order": 0.75, "charge": -1.01, "hydrogen_bonds_accepted": 1, "angle_from_the_leaving_atom": 125}, {"atoms": "Si2–N3", "group": "NH₃", "length_ang": 2.01, "bond_order": 0.41, "charge": -0.79, "hydrogen_bonds_accepted": 0, "angle_from_the_leaving_atom": 90}, {"atoms": "Si2–F4", "group": "F", "length_ang": 1.74, "bond_order": 0.46, "charge": -0.65, "hydrogen_bonds_accepted": 0, "angle_from_the_leaving_atom": 89}, {"atoms": "Si2–O11", "group": "OH", "length_ang": 1.659, "bond_order": 0.73, "charge": -0.95, "hydrogen_bonds_accepted": 1, "angle_from_the_leaving_atom": 118}]}, {"point": "saddle 3", "what": "Between the two ends of its descents, Si2–O7 forms.", "unstable_mode_per_cm": "99i", "that_mode_mostly_changes": ["Si2–O7"], "free_energy_at_25_C_kJ_per_mol": {"ωB97M-V": 44.7, "PBE0-D3(BJ)": 49.9, "r²SCAN-D4": 40.5, "LC-ωPBE-D3(BJ)": 49.8, "ωB97M-V in C-PCM": 46.7}, "energy_without_thermal_terms_by_ωB97M-V_kJ_per_mol": -37.5, "centre": "Si2", "centre's_charge": 1.78, "centre's_neighbours": [{"atoms": "Si2–N5", "group": "NH(Si), which leaves", "length_ang": 1.759, "bond_order": 0.68, "charge": -1.2, "hydrogen_bonds_accepted": 0}, {"atoms": "Si2–N1", "group": "NH₃", "length_ang": 2.043, "bond_order": 0.37, "charge": -0.77, "hydrogen_bonds_accepted": 0, "angle_from_the_leaving_atom": 93}, {"atoms": "Si2–N3", "group": "NH₂", "length_ang": 1.762, "bond_order": 0.73, "charge": -1.03, "hydrogen_bonds_accepted": 0, "angle_from_the_leaving_atom": 102}, {"atoms": "Si2–F4", "group": "F", "length_ang": 1.728, "bond_order": 0.49, "charge": -0.66, "hydrogen_bonds_accepted": 0, "angle_from_the_leaving_atom": 100}, {"atoms": "Si2–O7", "group": "O(N)", "length_ang": 2.613, "bond_order": 0.13, "charge": -0.64, "hydrogen_bonds_accepted": 2, "angle_from_the_leaving_atom": 175}, {"atoms": "Si2–O11", "group": "OH", "length_ang": 1.694, "bond_order": 0.7, "charge": -0.97, "hydrogen_bonds_accepted": 0, "angle_from_the_leaving_atom": 100}]}, {"point": "intermediate 3", "what": "an adduct", "molecules": "Si₂H₁₂N₄O₂F⁻ + 2 H₂O", "free_energy_at_25_C_kJ_per_mol": {"ωB97M-V": 8.3, "PBE0-D3(BJ)": 18.0, "r²SCAN-D4": 8.4, "LC-ωPBE-D3(BJ)": 13.0, "ωB97M-V in C-PCM": 10.5}, "energy_without_thermal_terms_by_ωB97M-V_kJ_per_mol": -80.1, "centre": "Si2", "centre's_charge": 1.75, "centre's_neighbours": [{"atoms": "Si2–N5", "group": "NH(Si), which leaves", "length_ang": 1.812, "bond_order": 0.61, "charge": -1.2, "hydrogen_bonds_accepted": 0}, {"atoms": "Si2–N1", "group": "NH₂", "length_ang": 1.841, "bond_order": 0.62, "charge": -0.96, "hydrogen_bonds_accepted": 1, "angle_from_the_leaving_atom": 96}, {"atoms": "Si2–N3", "group": "NH₃", "length_ang": 2.023, "bond_order": 0.39, "charge": -0.74, "hydrogen_bonds_accepted": 0, "angle_from_the_leaving_atom": 90}, {"atoms": "Si2–F4", "group": "F", "length_ang": 1.761, "bond_order": 0.46, "charge": -0.67, "hydrogen_bonds_accepted": 0, "angle_from_the_leaving_atom": 171}, {"atoms": "Si2–O7", "group": "O(N)", "length_ang": 1.845, "bond_order": 0.48, "charge": -0.6, "hydrogen_bonds_accepted": 1, "angle_from_the_leaving_atom": 85}, {"atoms": "Si2–O11", "group": "OH", "length_ang": 1.764, "bond_order": 0.58, "charge": -0.98, "hydrogen_bonds_accepted": 0, "angle_from_the_leaving_atom": 95}]}, {"point": "saddle 4", "what": "Between the two ends of its descents, H23 moves from O9 to N5.", "unstable_mode_per_cm": "1030i", "that_mode_mostly_changes": ["O9–H23", "N5–H23"], "free_energy_at_25_C_kJ_per_mol": {"ωB97M-V": 36.0, "PBE0-D3(BJ)": 40.5, "r²SCAN-D4": 27.1, "LC-ωPBE-D3(BJ)": 37.9, "ωB97M-V in C-PCM": 43.6}, "energy_without_thermal_terms_by_ωB97M-V_kJ_per_mol": -51.8, "centre": "Si2", "centre's_charge": 1.75, "centre's_neighbours": [{"atoms": "Si2–N5", "group": "NH₂(Si), which leaves", "length_ang": 1.935, "bond_order": 0.49, "charge": -1.03, "hydrogen_bonds_accepted": 0}, {"atoms": "Si2–N1", "group": "NH₃", "length_ang": 2.013, "bond_order": 0.4, "charge": -0.76, "hydrogen_bonds_accepted": 0, "angle_from_the_leaving_atom": 88}, {"atoms": "Si2–N3", "group": "NH₂", "length_ang": 1.821, "bond_order": 0.63, "charge": -1.0, "hydrogen_bonds_accepted": 1, "angle_from_the_leaving_atom": 90}, {"atoms": "Si2–F4", "group": "F", "length_ang": 1.757, "bond_order": 0.45, "charge": -0.64, "hydrogen_bonds_accepted": 0, "angle_from_the_leaving_atom": 86}, {"atoms": "Si2–O7", "group": "O(N)", "length_ang": 1.785, "bond_order": 0.55, "charge": -0.68, "hydrogen_bonds_accepted": 0, "angle_from_the_leaving_atom": 89}, {"atoms": "Si2–O11", "group": "OH", "length_ang": 1.757, "bond_order": 0.59, "charge": -0.95, "hydrogen_bonds_accepted": 0, "angle_from_the_leaving_atom": 175}], "other_changing_bonds": [{"atoms": "N5–H23", "length_ang": 1.258, "bond_order": 0.47}, {"atoms": "O9–H23", "length_ang": 1.269, "bond_order": 0.39}]}, {"point": "intermediate 4", "what": "an adduct", "molecules": "Si₂H₁₃N₄O₂F + OH⁻ + H₂O", "free_energy_at_25_C_kJ_per_mol": {"ωB97M-V": 34.9, "PBE0-D3(BJ)": 41.4, "r²SCAN-D4": 33.3, "LC-ωPBE-D3(BJ)": 37.0, "ωB97M-V in C-PCM": 44.2}, "energy_without_thermal_terms_by_ωB97M-V_kJ_per_mol": -63.2, "centre": "Si2", "centre's_charge": 1.76, "centre's_neighbours": [{"atoms": "Si2–N5", "group": "NH₂(Si), which leaves", "length_ang": 1.978, "bond_order": 0.42, "charge": -0.96, "hydrogen_bonds_accepted": 0}, {"atoms": "Si2–N1", "group": "NH₃", "length_ang": 1.99, "bond_order": 0.43, "charge": -0.77, "hydrogen_bonds_accepted": 0, "angle_from_the_leaving_atom": 88}, {"atoms": "Si2–N3", "group": "NH₂", "length_ang": 1.814, "bond_order": 0.65, "charge": -1.0, "hydrogen_bonds_accepted": 1, "angle_from_the_leaving_atom": 92}, {"atoms": "Si2–F4", "group": "F", "length_ang": 1.724, "bond_order": 0.49, "charge": -0.65, "hydrogen_bonds_accepted": 0, "angle_from_the_leaving_atom": 170}, {"atoms": "Si2–O7", "group": "O(N)", "length_ang": 1.799, "bond_order": 0.52, "charge": -0.64, "hydrogen_bonds_accepted": 0, "angle_from_the_leaving_atom": 81}, {"atoms": "Si2–O11", "group": "OH", "length_ang": 1.746, "bond_order": 0.61, "charge": -0.95, "hydrogen_bonds_accepted": 0, "angle_from_the_leaving_atom": 91}]}, {"point": "saddle 5", "what": "Between the two ends of its descents, Si2–N5 breaks.", "unstable_mode_per_cm": "23i", "that_mode_mostly_changes": ["Si2–N5"], "free_energy_at_25_C_kJ_per_mol": {"ωB97M-V": 34.9, "PBE0-D3(BJ)": 45.1, "r²SCAN-D4": 34.3, "LC-ωPBE-D3(BJ)": 42.7, "ωB97M-V in C-PCM": 41.4}, "energy_without_thermal_terms_by_ωB97M-V_kJ_per_mol": -50.4, "note": "By ωB97M-V, with the thermal terms, it lies under a neighbouring minimum, and so is no barrier from that side.", "centre": "Si2", "centre's_charge": 1.81, "centre's_neighbours": [{"atoms": "Si2–N5", "group": "NH₂(Si), which leaves", "length_ang": 2.865, "bond_order": 0.08, "charge": -1.02, "hydrogen_bonds_accepted": 0}, {"atoms": "Si2–N1", "group": "NH₂", "length_ang": 1.75, "bond_order": 0.78, "charge": -1.04, "hydrogen_bonds_accepted": 0, "angle_from_the_leaving_atom": 83}, {"atoms": "Si2–N3", "group": "NH₃", "length_ang": 1.898, "bond_order": 0.51, "charge": -0.78, "hydrogen_bonds_accepted": 0, "angle_from_the_leaving_atom": 77}, {"atoms": "Si2–F4", "group": "F", "length_ang": 1.729, "bond_order": 0.47, "charge": -0.63, "hydrogen_bonds_accepted": 1, "angle_from_the_leaving_atom": 79}, {"atoms": "Si2–O7", "group": "O(N)", "length_ang": 1.751, "bond_order": 0.58, "charge": -0.67, "hydrogen_bonds_accepted": 0, "angle_from_the_leaving_atom": 81}, {"atoms": "Si2–O11", "group": "OH", "length_ang": 1.697, "bond_order": 0.66, "charge": -0.94, "hydrogen_bonds_accepted": 0, "angle_from_the_leaving_atom": 169}]}, {"point": "the products' complex", "molecules": "SiH₇N₃O₂F⁻ + SiH₅N + 2 H₂O", "free_energy_at_25_C_kJ_per_mol": {"ωB97M-V": -31.9, "PBE0-D3(BJ)": -23.4, "r²SCAN-D4": -30.5, "LC-ωPBE-D3(BJ)": -25.7, "ωB97M-V in C-PCM": -30.9}, "energy_without_thermal_terms_by_ωB97M-V_kJ_per_mol": -116.4, "centre": "Si2", "centre's_charge": 1.8, "centre's_neighbours": [{"atoms": "Si2–N5", "group": "NH₂(Si), which leaves", "length_ang": 3.793, "bond_order": 0, "charge": -1.03, "hydrogen_bonds_accepted": 1}, {"atoms": "Si2–N1", "group": "NH₂", "length_ang": 1.734, "bond_order": 0.76, "charge": -1.04, "hydrogen_bonds_accepted": 0}, {"atoms": "Si2–N3", "group": "NH₂", "length_ang": 1.746, "bond_order": 0.73, "charge": -1.04, "hydrogen_bonds_accepted": 1}, {"atoms": "Si2–F4", "group": "F", "length_ang": 1.754, "bond_order": 0.45, "charge": -0.68, "hydrogen_bonds_accepted": 0}, {"atoms": "Si2–O7", "group": "O(N)", "length_ang": 1.813, "bond_order": 0.49, "charge": -0.65, "hydrogen_bonds_accepted": 1}, {"atoms": "Si2–O11", "group": "OH", "length_ang": 1.701, "bond_order": 0.67, "charge": -0.93, "hydrogen_bonds_accepted": 0}]}], "barrier": {"at_25_C_kJ_per_mol": {"ωB97M-V": 61.7, "PBE0-D3(BJ)": 63.0, "r²SCAN-D4": 59.8, "LC-ωPBE-D3(BJ)": 62.2, "ωB97M-V in C-PCM": 58.5}, "range_over_the_methods_kJ_per_mol": 4.5, "that_range_as_percent_of_ωB97M-V's_barrier": 7, "by_ωB97M-V_it_runs": "from intermediate 5, a side well that is reached more easily than that top, to saddle 1", "its_parts_by_ωB97M-V_kJ_per_mol": {"energy_in_a_vacuum": 74.0, "the_continuum": 2.9, "zero_point_energy": -12.1, "thermal_enthalpy": 1.7, "minus_T_times_entropy": -4.8}, "the_same_rise_by_the_structures'_B3LYP-D4_kJ_per_mol": 48.5}, "rates": [{"celsius": 25, "barrier_by_ωB97M-V_kJ_per_mol": 61.7, "log10_of_the_rate_per_second_with_1_mol_per_L_of_etchant": {"ωB97M-V": 2.0, "PBE0-D3(BJ)": 1.8, "r²SCAN-D4": 2.3, "LC-ωPBE-D3(BJ)": 1.9, "ωB97M-V in C-PCM": 2.6}, "log10_of_the_dilute_rate_constant_from_the_separate_reactants_by_ωB97M-V_L_per_mol_s": 3.5}, {"celsius": 80, "barrier_by_ωB97M-V_kJ_per_mol": 64.9, "log10_of_the_rate_per_second_with_1_mol_per_L_of_etchant": {"ωB97M-V": 3.3, "PBE0-D3(BJ)": 3.2, "r²SCAN-D4": 3.8, "LC-ωPBE-D3(BJ)": 2.5, "ωB97M-V in C-PCM": 4.0}}], "another_path": {"mechanism": "associative: the centre takes a new group, and the bond breaks afterwards", "points": ["the reactants' complex", {"point": "saddle 6", "what": "Between the two ends of its descents, Si2–O7 forms.", "unstable_mode_per_cm": "91i", "that_mode_mostly_changes": ["Si2–O7"], "free_energy_at_25_C_kJ_per_mol": {"ωB97M-V": 37.2, "PBE0-D3(BJ)": 40.7, "r²SCAN-D4": 33.7, "LC-ωPBE-D3(BJ)": 42.6, "ωB97M-V in C-PCM": 40.3}, "energy_without_thermal_terms_by_ωB97M-V_kJ_per_mol": -32.1, "centre": "Si2", "centre's_charge": 1.82, "centre's_neighbours": [{"atoms": "Si2–N5", "group": "NH(Si), which leaves", "length_ang": 1.721, "bond_order": 0.76, "charge": -1.2, "hydrogen_bonds_accepted": 0}, {"atoms": "Si2–N1", "group": "NH₂", "length_ang": 1.709, "bond_order": 0.82, "charge": -1.05, "hydrogen_bonds_accepted": 0, "angle_from_the_leaving_atom": 116}, {"atoms": "Si2–N3", "group": "NH₂", "length_ang": 1.711, "bond_order": 0.81, "charge": -1.05, "hydrogen_bonds_accepted": 0, "angle_from_the_leaving_atom": 111}, {"atoms": "Si2–F4", "group": "F", "length_ang": 1.654, "bond_order": 0.56, "charge": -0.62, "hydrogen_bonds_accepted": 0, "angle_from_the_leaving_atom": 105}, {"atoms": "Si2–O7", "group": "O(N)", "length_ang": 2.738, "bond_order": 0.09, "charge": -0.67, "hydrogen_bonds_accepted": 2, "angle_from_the_leaving_atom": 80}]}, {"point": "intermediate 5", "what": "an adduct", "molecules": "Si₂H₁₀N₄OF⁻ + 3 H₂O", "free_energy_at_25_C_kJ_per_mol": {"ωB97M-V": -8.6, "PBE0-D3(BJ)": -4.2, "r²SCAN-D4": -10.0, "LC-ωPBE-D3(BJ)": -2.4, "ωB97M-V in C-PCM": -10.6}, "energy_without_thermal_terms_by_ωB97M-V_kJ_per_mol": -97.4, "centre": "Si2", "centre's_charge": 1.78, "centre's_neighbours": [{"atoms": "Si2–N5", "group": "NH(Si), which leaves", "length_ang": 1.752, "bond_order": 0.72, "charge": -1.18, "hydrogen_bonds_accepted": 0}, {"atoms": "Si2–N1", "group": "NH₂", "length_ang": 1.769, "bond_order": 0.71, "charge": -0.99, "hydrogen_bonds_accepted": 1, "angle_from_the_leaving_atom": 119}, {"atoms": "Si2–N3", "group": "NH₂", "length_ang": 1.765, "bond_order": 0.72, "charge": -1.0, "hydrogen_bonds_accepted": 1, "angle_from_the_leaving_atom": 121}, {"atoms": "Si2–F4", "group": "F", "length_ang": 1.771, "bond_order": 0.42, "charge": -0.67, "hydrogen_bonds_accepted": 0, "angle_from_the_leaving_atom": 89}, {"atoms": "Si2–O7", "group": "O(N)", "length_ang": 1.806, "bond_order": 0.5, "charge": -0.66, "hydrogen_bonds_accepted": 1, "angle_from_the_leaving_atom": 94}]}, {"point": "saddle 7", "what": "Between the two ends of its descents, H27 moves from O11 to N5.", "unstable_mode_per_cm": "853i", "that_mode_mostly_changes": ["O11–H27", "N5–H27"], "free_energy_at_25_C_kJ_per_mol": {"ωB97M-V": 38.2, "PBE0-D3(BJ)": 38.4, "r²SCAN-D4": 31.3, "LC-ωPBE-D3(BJ)": 39.4, "ωB97M-V in C-PCM": 36.1}, "energy_without_thermal_terms_by_ωB97M-V_kJ_per_mol": -34.7, "centre": "Si2", "centre's_charge": 1.77, "centre's_neighbours": [{"atoms": "Si2–N5", "group": "NH₂(Si), which leaves", "length_ang": 1.931, "bond_order": 0.47, "charge": -1.04, "hydrogen_bonds_accepted": 0}, {"atoms": "Si2–N1", "group": "NH₂", "length_ang": 1.732, "bond_order": 0.78, "charge": -1.05, "hydrogen_bonds_accepted": 0, "angle_from_the_leaving_atom": 93}, {"atoms": "Si2–N3", "group": "NH₂", "length_ang": 1.731, "bond_order": 0.79, "charge": -1.05, "hydrogen_bonds_accepted": 0, "angle_from_the_leaving_atom": 92}, {"atoms": "Si2–F4", "group": "F", "length_ang": 1.738, "bond_order": 0.47, "charge": -0.66, "hydrogen_bonds_accepted": 0, "angle_from_the_leaving_atom": 174}, {"atoms": "Si2–O7", "group": "O(N)", "length_ang": 1.725, "bond_order": 0.6, "charge": -0.65, "hydrogen_bonds_accepted": 0, "angle_from_the_leaving_atom": 83}], "other_changing_bonds": [{"atoms": "N5–H27", "length_ang": 1.223, "bond_order": 0.5}, {"atoms": "O11–H27", "length_ang": 1.307, "bond_order": 0.35}]}, {"point": "intermediate 6", "what": "an adduct", "molecules": "Si₂H₁₁N₄OF + OH⁻ + 2 H₂O", "free_energy_at_25_C_kJ_per_mol": {"ωB97M-V": 32.5, "PBE0-D3(BJ)": 37.7, "r²SCAN-D4": 31.7, "LC-ωPBE-D3(BJ)": 34.9, "ωB97M-V in C-PCM": 33.9}, "energy_without_thermal_terms_by_ωB97M-V_kJ_per_mol": -44.9, "centre": "Si2", "centre's_charge": 1.77, "centre's_neighbours": [{"atoms": "Si2–N5", "group": "NH₂(Si), which leaves", "length_ang": 1.993, "bond_order": 0.42, "charge": -0.97, "hydrogen_bonds_accepted": 0}, {"atoms": "Si2–N1", "group": "NH₂", "length_ang": 1.723, "bond_order": 0.8, "charge": -1.05, "hydrogen_bonds_accepted": 0, "angle_from_the_leaving_atom": 90}, {"atoms": "Si2–N3", "group": "NH₂", "length_ang": 1.719, "bond_order": 0.81, "charge": -1.04, "hydrogen_bonds_accepted": 0, "angle_from_the_leaving_atom": 90}, {"atoms": "Si2–F4", "group": "F", "length_ang": 1.717, "bond_order": 0.49, "charge": -0.65, "hydrogen_bonds_accepted": 0, "angle_from_the_leaving_atom": 176}, {"atoms": "Si2–O7", "group": "O(N)", "length_ang": 1.728, "bond_order": 0.58, "charge": -0.63, "hydrogen_bonds_accepted": 1, "angle_from_the_leaving_atom": 83}], "imaginary_modes_counted_as_real_per_cm": ["27i"]}, {"point": "saddle 8", "what": "Between the two ends of its descents, Si2–N5 breaks.", "unstable_mode_per_cm": "142i", "that_mode_mostly_changes": ["Si2–N5"], "free_energy_at_25_C_kJ_per_mol": {"ωB97M-V": 53.3, "PBE0-D3(BJ)": 60.8, "r²SCAN-D4": 53.9, "LC-ωPBE-D3(BJ)": 61.7, "ωB97M-V in C-PCM": 58.6}, "energy_without_thermal_terms_by_ωB97M-V_kJ_per_mol": -16.3, "centre": "Si2", "centre's_charge": 1.83, "centre's_neighbours": [{"atoms": "Si2–N5", "group": "NH₂(Si), which leaves", "length_ang": 2.476, "bond_order": 0.2, "charge": -0.99, "hydrogen_bonds_accepted": 0}, {"atoms": "Si2–N1", "group": "NH₂", "length_ang": 1.701, "bond_order": 0.84, "charge": -1.04, "hydrogen_bonds_accepted": 0, "angle_from_the_leaving_atom": 81}, {"atoms": "Si2–N3", "group": "NH₂", "length_ang": 1.721, "bond_order": 0.79, "charge": -1.02, "hydrogen_bonds_accepted": 1, "angle_from_the_leaving_atom": 82}, {"atoms": "Si2–F4", "group": "F", "length_ang": 1.639, "bond_order": 0.58, "charge": -0.59, "hydrogen_bonds_accepted": 0, "angle_from_the_leaving_atom": 80}, {"atoms": "Si2–O7", "group": "O(N)", "length_ang": 1.7, "bond_order": 0.64, "charge": -0.69, "hydrogen_bonds_accepted": 0, "angle_from_the_leaving_atom": 177}]}, "the products' complex"], "barrier_at_25_C_kJ_per_mol": {"ωB97M-V": 67.0, "PBE0-D3(BJ)": 73.8, "r²SCAN-D4": 73.3, "LC-ωPBE-D3(BJ)": 74.1, "ωB97M-V in C-PCM": 69.2}}, "other_minima": [{"point": "intermediate 7", "what": "an adduct", "molecules": "Si₂H₉N₃OF⁻ + H₃NO + 2 H₂O", "free_energy_at_25_C_kJ_per_mol": {"ωB97M-V": -13.8, "PBE0-D3(BJ)": -13.0, "r²SCAN-D4": -19.3, "LC-ωPBE-D3(BJ)": -12.4, "ωB97M-V in C-PCM": -9.9}, "energy_without_thermal_terms_by_ωB97M-V_kJ_per_mol": -97.9, "centre": "Si2", "centre's_charge": 1.77, "centre's_neighbours": [{"atoms": "Si2–N5", "group": "NH(Si), which leaves", "length_ang": 1.752, "bond_order": 0.71, "charge": -1.19, "hydrogen_bonds_accepted": 0}, {"atoms": "Si2–N1", "group": "NH₂", "length_ang": 1.761, "bond_order": 0.72, "charge": -1.01, "hydrogen_bonds_accepted": 1, "angle_from_the_leaving_atom": 121}, {"atoms": "Si2–N3", "group": "NH₃", "length_ang": 2.097, "bond_order": 0.34, "charge": -0.77, "hydrogen_bonds_accepted": 0, "angle_from_the_leaving_atom": 87}, {"atoms": "Si2–F4", "group": "F", "length_ang": 1.742, "bond_order": 0.45, "charge": -0.65, "hydrogen_bonds_accepted": 0, "angle_from_the_leaving_atom": 90}, {"atoms": "Si2–O11", "group": "O", "length_ang": 1.616, "bond_order": 0.88, "charge": -1.07, "hydrogen_bonds_accepted": 2, "angle_from_the_leaving_atom": 120}]}], "net_reaction": {"about": "That bond's reaction with the neutral reagent, between separate molecules in the continuum with no explicit water, each at 1 mol/L but for water, which is pure. Against eight measured equilibria, ωB97M-V's net reactions are 28 kJ/mol (109%) too favourable for the four in which HF replaces a borate's OH, and 6 (47%) off on average for the rest.", "smiles": "NO + N[Si](N)(F)N[SiH3] >> NO[Si](N)(N)F + N[SiH3]", "free_energy_at_25_C_kJ_per_mol": {"ωB97M-V": -25.5, "PBE0-D3(BJ)": -20.6, "r²SCAN-D4": -27.9, "LC-ωPBE-D3(BJ)": -20.2, "CCSD(T)": -24.9, "ωB97M-V in C-PCM": -26.7}, "energy_without_thermal_terms_by_ωB97M-V_kJ_per_mol": -21.8}, "other_saddles_or_held_points": {"about": "These are the structures' own B3LYP-D4 energies, with no thermal terms, above the reactants' complex. None is on the paths above.", "list": [{"between": ["intermediate 7", "intermediate 2"], "is_a_saddle": true, "energy_kJ_per_mol": -38.9, "changing_bonds_ang": ["O–H 1.31", "O–H 1.13"]}, {"between": ["intermediate 3", "a side reaction's product"], "is_a_saddle": true, "energy_kJ_per_mol": 14.2, "changing_bonds_ang": ["N–H 1.25", "Si–O 2.46", "O–H 1.27"]}, {"between": ["an adduct", "an adduct"], "is_a_saddle": true, "energy_kJ_per_mol": 22.5, "changing_bonds_ang": ["N–H 1.20", "O–H 1.34"]}, {"between": ["an adduct", "an adduct"], "is_a_saddle": true, "energy_kJ_per_mol": 29.5, "changing_bonds_ang": ["N–H 1.24", "O–H 1.29"]}, {"between": ["intermediate 4", "an adduct"], "is_a_saddle": true, "energy_kJ_per_mol": 30.8, "changing_bonds_ang": ["N–H 1.28", "O–H 1.23"]}, {"between": ["an adduct", "a side reaction's product"], "is_a_saddle": true, "energy_kJ_per_mol": 32.9, "changing_bonds_ang": ["Si–O 2.72", "O–H 1.19", "O–H 1.24"]}, {"between": ["intermediate 2", "an adduct"], "is_a_saddle": true, "energy_kJ_per_mol": 38.9, "changing_bonds_ang": ["N–H 1.23", "O–H 1.29"]}, {"between": ["an adduct", "an adduct"], "is_a_saddle": true, "energy_kJ_per_mol": 40.9, "changing_bonds_ang": ["Si–O 2.44", "O–H 1.13", "O–H 1.04", "O–H 1.31", "O–H 1.49"]}, {"between": ["an adduct", "an adduct"], "is_a_saddle": true, "energy_kJ_per_mol": 46.0, "changing_bonds_ang": ["Si–O 2.64"]}]}, "starts_in_the_search": 9016, "doubts": ["Some of these results are doubtful; see the notes after them."], "series": ["Si–NHSiH₃, with NH₂ or F on the centre, in which what changes is the number of F groups on the centre", "Si(NH₂)₂F–NHSiH₃ with each etchant"], "structures_ang": {"the separate cluster": ["N 1.978 -0.869 -0.623", "Si 0.960 0.347 0.002", "N 0.680 -0.005 1.632", "F 1.819 1.703 -0.305", "N -0.572 0.676 -0.695", "Si -2.114 -0.007 -0.296", "H 1.685 -1.843 -0.571", "H 2.507 -0.700 -1.476", "H 1.382 -0.459 2.212", "H -0.009 0.494 2.191", "H -0.570 1.290 -1.511", "H -3.070 0.368 -1.366", "H -2.635 0.493 1.004", "H -2.042 -1.488 -0.196"], "the reactants' complex": ["N -0.685 0.240 2.521", "Si -0.929 -1.091 1.466", "N -2.117 -2.182 2.005", "F 0.556 -1.798 1.488", "N -1.278 -0.645 -0.130", "Si -2.725 -0.896 -1.038", "O 1.832 1.180 -1.045", "N 0.563 1.004 -1.685", "O 1.281 2.095 1.368", "O 2.654 -1.218 -0.447", "O 3.363 2.635 -2.525", "H -1.471 0.877 2.652", "H -0.254 0.052 3.427", "H -2.327 -3.038 1.494", "H -2.291 -2.301 3.000", "H -0.572 -0.063 -0.647", "H -3.061 -2.338 -1.185", "H -2.507 -0.322 -2.389", "H -3.915 -0.238 -0.435", "H 0.745 0.626 -2.621", "H 0.179 1.941 -1.855", "H 1.491 1.736 0.450", "H 0.628 1.463 1.743", "H 2.015 -1.522 0.217", "H 2.337 -0.281 -0.681", "H 3.723 2.044 -3.203", "H 2.765 2.040 -1.944"], "saddle 1": ["N 0.111 -1.780 0.403", "Si -1.014 -0.775 -0.440", "N -0.751 -0.302 -2.064", "F -2.205 -1.896 -0.706", "N -1.735 0.448 0.518", "Si -2.776 1.721 0.014", "O 1.390 0.830 2.368", "N 0.060 0.867 2.893", "O 2.856 -0.073 -1.858", "O 2.027 -2.710 -1.510", "O 1.165 0.807 -0.157", "H 0.808 -1.299 0.968", "H -1.214 0.633 1.396", "H 0.062 0.272 -2.265", "H -0.894 -0.997 -2.794", "H 0.000 1.716 3.464", "H -2.085 2.839 -0.693", "H -3.815 1.200 -0.912", "H -3.443 2.310 1.206", "H -0.004 0.088 3.555", "H 0.813 1.666 -0.429", "H -0.302 -2.540 0.944", "H 3.739 0.132 -1.517", "H 2.413 -1.823 -1.699", "H 1.282 0.839 1.334", "H 2.194 0.319 -1.164", "H 1.317 -2.493 -0.854"], "intermediate 1": ["N -0.445 -1.034 1.217", "Si -0.101 0.586 0.686", "N 0.074 0.932 -1.049", "F 1.665 0.139 0.692", "N 0.325 1.821 1.856", "Si 1.875 2.139 2.518", "O 0.138 -1.326 -2.504", "N -1.077 -2.047 -2.298", "O -3.158 -0.411 -1.299", "O 2.350 -1.968 -0.902", "O -1.815 1.044 0.612", "H 2.185 -1.228 -0.279", "H -1.369 -1.428 1.065", "H 0.992 1.290 -1.312", "H -0.632 1.562 -1.428", "H -0.426 2.442 2.151", "H 2.903 2.565 1.528", "H 1.720 3.273 3.477", "H 2.462 1.009 3.289", "H -2.440 -0.999 -1.648", "H -1.314 -2.447 -3.210", "H 0.271 -1.753 1.180", "H -0.844 -2.844 -1.696", "H 0.043 -0.465 -1.957", "H 1.602 -1.884 -1.534", "H -2.279 0.904 1.449", "H -2.706 0.128 -0.604"], "saddle 2": ["N 0.874 -0.559 -0.322", "Si 0.269 1.019 0.379", "N -1.441 1.167 0.621", "F 0.379 0.246 1.967", "N 1.474 2.162 0.916", "Si 2.214 2.235 2.467", "O -1.044 -1.982 -1.120", "N -2.043 -1.963 -0.085", "O -0.645 -4.451 -1.928", "O -1.442 0.050 -2.867", "O 0.200 1.645 -1.277", "H -0.044 -1.283 -0.705", "H 1.459 -0.415 -1.148", "H -2.014 1.721 -0.008", "H -1.837 1.126 1.556", "H 1.798 2.842 0.231", "H 1.260 2.468 3.585", "H 3.016 1.033 2.822", "H 3.155 3.392 2.451", "H -1.648 -2.484 0.706", "H -2.083 -0.985 0.238", "H 1.424 -1.098 0.350", "H -0.790 -3.509 -1.601", "H -1.393 -0.758 -2.290", "H -0.881 0.691 -2.371", "H -0.108 2.560 -1.330", "H -0.110 -4.872 -1.239"], "intermediate 2": ["N -0.014 -0.760 1.862", "Si 0.333 0.269 0.490", "N -1.645 0.550 0.270", "F 2.041 0.060 0.745", "N 0.558 1.996 0.576", "Si 2.066 2.809 0.755", "O -1.225 -2.253 -1.579", "N -2.522 -1.824 -1.133", "O 2.191 0.528 -2.740", "O -0.307 -3.377 0.659", "O 0.382 -0.437 -1.011", "H -0.894 -0.657 2.363", "H -0.173 -2.531 1.153", "H -1.828 1.282 -0.422", "H -2.138 0.829 1.124", "H -0.252 2.606 0.485", "H 1.777 4.270 0.733", "H 2.767 2.521 2.035", "H 3.032 2.538 -0.345", "H 1.524 0.161 -2.097", "H -3.097 -1.679 -1.970", "H 0.743 -0.888 2.531", "H -2.956 -2.622 -0.655", "H -2.107 -0.314 -0.112", "H -0.637 -3.044 -0.228", "H -0.328 -1.193 -1.271", "H 2.707 1.161 -2.218"], "saddle 3": ["N -1.051 0.695 1.305", "Si 0.314 -0.655 0.608", "N 1.275 0.749 0.151", "F 1.347 -1.664 -0.341", "N 0.925 -1.021 2.216", "Si 2.151 -0.154 3.030", "O -0.795 -0.151 -1.705", "N -1.664 -1.242 -2.017", "O -2.224 1.918 -1.257", "O 1.110 -0.045 -3.427", "O -0.972 -1.754 0.511", "H -1.576 1.156 0.549", "H -1.728 0.216 1.901", "H 1.920 0.604 -0.622", "H 0.825 1.653 0.032", "H 0.542 -1.835 2.691", "H 1.817 1.278 3.278", "H 3.480 -0.159 2.355", "H 2.350 -0.788 4.367", "H -2.556 -0.854 -2.348", "H -1.268 -1.733 -2.827", "H -0.624 1.433 1.870", "H -1.690 2.692 -1.487", "H 0.748 0.407 -4.201", "H 0.342 -0.067 -2.749", "H -1.365 -1.787 -0.404", "H -1.632 1.107 -1.481"], "intermediate 3": ["N -1.013 1.566 -0.549", "Si 0.479 0.616 -0.042", "N 2.183 -0.246 0.625", "F 0.844 1.836 1.174", "N 0.144 -0.828 -1.086", "Si -1.026 -2.025 -0.780", "O -0.366 -0.347 1.286", "N -1.240 0.293 2.208", "O -0.576 2.739 -2.899", "O 0.779 -2.233 2.704", "O 1.569 1.384 -1.196", "H -1.837 0.973 -0.656", "H -0.809 2.279 -2.001", "H 2.017 -0.979 1.319", "H 2.808 0.441 1.053", "H -0.811 2.091 -3.579", "H -0.692 -3.035 0.267", "H -2.385 -1.511 -0.432", "H -1.207 -2.820 -2.037", "H -2.063 0.584 1.670", "H -0.777 1.170 2.470", "H -1.275 2.306 0.104", "H 0.607 -3.067 2.243", "H 0.587 -0.842 -2.001", "H 2.687 -0.676 -0.152", "H 1.073 1.874 -1.869", "H 0.300 -1.541 2.155"], "saddle 4": ["N -0.187 1.270 -1.332", "Si -0.849 -0.260 -0.204", "N -0.044 -1.440 -1.333", "F -1.477 1.016 0.827", "N 0.782 -0.125 0.828", "Si 0.667 0.606 2.423", "O -1.432 -1.521 0.917", "N -2.712 -1.384 1.531", "O 2.583 1.128 -0.422", "O 2.319 -0.627 -2.497", "O -2.319 -0.220 -1.165", "H -0.777 2.095 -1.208", "H -0.226 1.019 -2.322", "H 0.289 -2.268 -0.835", "H -0.710 -1.795 -2.021", "H 0.781 1.551 -1.132", "H -0.451 0.107 3.256", "H 1.927 0.281 3.150", "H 0.599 2.080 2.302", "H -2.705 -0.479 2.015", "H -3.385 -1.256 0.766", "H 3.351 1.222 0.159", "H 1.704 0.485 0.227", "H 1.161 -1.072 0.925", "H 2.584 0.028 -1.803", "H -2.904 0.507 -0.918", "H 1.433 -0.947 -2.135"], "intermediate 4": ["N 0.222 -0.489 -1.728", "Si -0.419 0.858 -0.412", "N 1.163 1.717 -0.636", "F -1.213 1.603 -1.749", "N 0.332 -0.282 1.019", "Si -0.917 -1.142 1.969", "O -1.807 -0.260 -0.167", "N -3.156 0.137 -0.372", "O 1.985 -2.102 -0.231", "O 3.434 0.146 -0.251", "O -0.973 2.034 0.755", "H 0.764 -0.055 -2.479", "H -0.573 -0.956 -2.167", "H 1.292 2.053 -1.592", "H 1.231 2.545 -0.043", "H 1.007 -1.004 0.620", "H -1.359 -2.389 1.318", "H -2.009 -0.270 2.448", "H -0.190 -1.571 3.205", "H -3.163 0.684 -1.239", "H -3.388 0.811 0.367", "H 0.823 -1.226 -1.305", "H 0.906 0.309 1.627", "H 2.069 -2.902 0.307", "H 2.641 0.749 -0.374", "H -1.713 1.756 1.309", "H 3.009 -0.756 -0.198"], "saddle 5": ["N -2.168 1.087 0.803", "Si -1.321 0.217 -0.458", "N 0.009 -0.817 -1.333", "F -1.757 -1.273 0.303", "N 0.738 0.016 1.524", "Si 1.567 1.526 1.577", "O -0.434 1.684 -0.816", "N 0.307 1.785 -2.031", "O -0.160 -3.487 0.960", "O 1.961 -2.215 0.127", "O -2.371 0.112 -1.788", "H -2.381 0.575 1.654", "H -1.830 2.016 1.038", "H -0.434 -1.559 -1.880", "H 0.480 -0.179 -1.995", "H 0.702 -3.056 0.631", "H 0.609 2.629 1.830", "H 2.601 1.620 2.654", "H 2.282 1.728 0.294", "H -0.249 2.378 -2.655", "H 1.135 2.336 -1.788", "H -0.822 -2.794 0.784", "H 1.279 -0.795 1.202", "H 0.157 -0.240 2.320", "H 0.745 -1.287 -0.741", "H -3.143 0.686 -1.693", "H 2.497 -2.691 -0.524"], "the products' complex": ["N -0.232 0.559 1.573", "Si -1.485 0.692 0.381", "N -1.855 -0.607 -0.725", "F -2.647 0.056 1.531", "N 0.415 -2.560 -0.068", "Si 0.988 -2.730 1.557", "O -0.317 1.322 -0.853", "N 0.321 2.573 -0.620", "O 2.377 2.499 -2.443", "O 1.691 -0.413 -1.491", "O -2.353 2.153 0.301", "H -3.096 2.172 0.918", "H 0.751 0.529 1.325", "H -1.669 -0.475 -1.717", "H -2.726 -1.113 -0.591", "H -0.405 -1.952 -0.236", "H 1.931 -1.641 1.913", "H -0.086 -2.740 2.588", "H 1.721 -4.021 1.633", "H 0.644 2.580 0.354", "H -0.410 3.291 -0.668", "H -0.407 0.132 2.477", "H 2.557 1.546 -2.445", "H 1.633 2.596 -1.776", "H 1.394 -1.242 -1.046", "H 0.303 -3.428 -0.592", "H 0.963 0.224 -1.279"], "saddle 6": ["N 1.934 -0.679 -1.187", "Si 1.405 0.625 -0.218", "N 0.250 1.756 -0.781", "F 2.762 1.569 -0.281", "N 1.175 0.285 1.454", "Si 0.853 1.371 2.754", "O -0.743 -1.065 -0.372", "N -1.804 -0.502 0.397", "O -1.180 -0.728 -2.888", "O 0.352 -2.809 1.174", "O -3.129 0.919 -1.526", "H 1.364 -1.514 -1.270", "H 2.927 -0.904 -1.195", "H -0.716 1.458 -0.891", "H 0.518 2.359 -1.557", "H 1.087 -0.711 1.670", "H -0.600 1.603 2.992", "H 1.419 0.828 4.017", "H 1.471 2.688 2.463", "H -2.335 -1.276 0.814", "H -1.371 -0.020 1.194", "H -0.992 -0.861 -1.886", "H -0.444 -0.184 -3.204", "H -0.063 -2.137 0.520", "H 1.205 -3.040 0.780", "H -2.734 0.453 -0.724", "H -2.609 0.515 -2.249"], "intermediate 5": ["N -0.447 0.815 -1.173", "Si -0.295 -0.600 -0.123", "N -0.488 -0.412 1.621", "F -2.046 -0.835 -0.253", "N -0.074 -2.183 -0.842", "Si -1.307 -3.228 -1.416", "O 1.472 -0.321 0.131", "N 2.279 -0.232 -1.050", "O 2.148 1.805 1.700", "O -1.081 3.254 -0.098", "O -0.585 2.249 2.451", "H -1.212 0.748 -1.843", "H 0.412 1.004 -1.693", "H -0.621 1.290 2.165", "H -1.310 -0.875 2.006", "H 1.907 1.022 1.143", "H -2.145 -2.650 -2.503", "H -0.638 -4.434 -1.985", "H -2.244 -3.717 -0.367", "H 2.935 0.533 -0.868", "H 2.859 -1.078 -1.054", "H -0.379 3.857 -0.385", "H 0.880 -2.520 -0.943", "H 1.282 2.093 2.057", "H 0.323 -0.671 2.181", "H -0.803 2.733 1.622", "H -0.823 2.352 -0.480"], "saddle 7": ["N -1.116 -1.285 -2.412", "Si -1.059 -0.699 -0.783", "N -2.317 0.242 -0.056", "F -1.798 -2.168 -0.220", "N -0.090 0.891 -1.296", "Si 1.632 0.676 -1.617", "O 0.377 -1.013 0.119", "N 0.713 -2.266 0.704", "O 1.685 -1.044 3.004", "O 0.085 1.254 2.839", "O -0.277 2.554 0.601", "H -0.934 -0.691 -3.215", "H -1.705 -2.075 -2.656", "H -2.173 1.215 0.195", "H -3.005 -0.203 0.544", "H -0.557 1.347 -2.086", "H 2.029 1.722 -2.602", "H 2.419 0.906 -0.386", "H 1.976 -0.635 -2.210", "H 1.280 -2.762 0.008", "H -0.159 -2.800 0.782", "H 1.391 -1.584 2.222", "H 1.152 -0.219 2.939", "H -0.025 1.783 1.977", "H 0.242 1.915 3.528", "H 0.400 3.233 0.464", "H -0.167 1.707 -0.388"], "intermediate 6": ["N -1.063 -0.869 -2.366", "Si -0.876 -0.876 -0.653", "N -1.891 -0.081 0.484", "F -1.768 -2.337 -0.517", "N 0.275 0.748 -0.756", "Si 1.945 0.456 -1.323", "O 0.574 -1.607 -0.062", "N 0.875 -2.988 -0.273", "O 1.248 -0.586 2.463", "O 0.512 1.856 1.729", "O -1.724 2.879 2.544", "H -0.834 -0.080 -2.962", "H -1.725 -1.497 -2.812", "H -1.647 0.783 0.956", "H -2.616 -0.594 0.975", "H -0.194 1.457 -1.331", "H 2.400 1.706 -1.985", "H 2.816 0.193 -0.163", "H 2.003 -0.638 -2.312", "H 1.064 -3.081 -1.277", "H 0.001 -3.499 -0.115", "H 1.062 -1.055 1.622", "H 1.002 0.365 2.241", "H -0.831 2.504 2.215", "H 1.233 2.502 1.723", "H -2.195 3.138 1.739", "H 0.354 1.199 0.215"], "saddle 8": ["N 0.412 -0.719 0.981", "Si 0.542 -1.045 -0.684", "N 0.885 0.148 -1.875", "F -0.407 -2.286 -1.182", "N -1.673 0.060 -0.682", "Si -2.990 -1.014 -0.242", "O 2.060 -1.805 -0.785", "N 2.229 -2.972 0.039", "O -1.398 2.047 1.487", "O 2.117 2.447 -0.520", "O 1.025 2.708 1.871", "H -1.573 0.845 -0.014", "H -0.191 0.011 1.349", "H 1.653 -0.072 -2.508", "H 0.137 0.605 -2.387", "H -1.732 1.699 2.326", "H -3.290 -1.895 -1.392", "H -4.227 -0.261 0.105", "H -2.596 -1.813 0.939", "H 2.469 -3.720 -0.619", "H 3.091 -2.793 0.564", "H 1.246 -0.835 1.551", "H -1.821 0.472 -1.607", "H -0.413 2.337 1.677", "H 1.675 1.672 -0.933", "H 1.077 3.633 2.151", "H 1.693 2.548 0.394"], "intermediate 7": ["N -0.115 -0.404 2.029", "Si 0.193 0.353 0.469", "N -1.330 1.704 0.972", "F 1.545 -0.714 0.212", "N 1.262 1.734 0.326", "Si 2.941 1.669 -0.034", "O -0.316 -2.236 -2.105", "N -0.755 -3.312 -1.277", "O -1.405 1.734 -2.476", "O -1.696 -2.668 1.320", "O -0.694 -0.114 -0.798", "H -0.606 0.119 2.752", "H -1.174 -1.866 1.586", "H -1.531 2.317 0.178", "H -1.150 2.305 1.782", "H 0.877 2.671 0.421", "H 3.432 3.075 -0.102", "H 3.760 0.975 0.997", "H 3.266 1.034 -1.341", "H -1.113 1.015 -1.815", "H -1.465 -3.818 -1.816", "H 0.686 -0.871 2.451", "H 0.037 -3.958 -1.200", "H -2.197 1.195 1.163", "H -1.374 -2.872 0.402", "H -0.446 -1.376 -1.534", "H -0.633 2.310 -2.565"]}, "notes_on_the_results": {"doubts": ["For saddle 5: the surface is so flat that the vibrations don't confirm it as a saddle."]}, "run_times": ["search by a learned potential (OrbMol-v2) plus a model of solvation (27 atoms): 722 s on 32 vCPUs (AMD EPYC).", "convergence of saddles, with the descents to their ends, by B3LYP-D4 in C-PCM water, in PySCF, 15 runs (27 atoms): 274 to 1,437 s each on 8 vCPUs (AMD EPYC).", "relaxation of the lowest candidates by B3LYP-D4 in C-PCM water, in PySCF, 11 runs (27 atoms): 48 to 689 s each on 8 vCPUs (AMD EPYC, Intel Xeon).", "vibrations by B3LYP-D4 in C-PCM water, in PySCF, 18 runs (14 to 27 atoms): 147 to 1,111 s each on 16 vCPUs (AMD EPYC, Intel Xeon).", "search by a learned potential (OrbMol-v2) plus a model of solvation, 3 runs (12 to 14 atoms): 124 to 217 s each on 16 vCPUs (AMD EPYC).", "relaxation of the lowest candidates by B3LYP-D4 in C-PCM water, in PySCF, 5 runs (5 to 14 atoms): 19 to 169 s each on 4 vCPUs (AMD EPYC).", "vibrations by B3LYP-D4 in C-PCM water, in PySCF, 4 runs (5 to 13 atoms): 15 to 181 s each on 4 vCPUs (AMD EPYC).", "search by a learned potential (OrbMol-v2) plus a model of solvation, 2 runs (5 to 7 atoms): 22 to 72 s each on 4 vCPUs (AMD EPYC).", "def2-TZVPD single points in PySCF, in four functionals in SMD water, and in ωB97M-V also in C-PCM and a vacuum, 22 runs (5 to 27 atoms): 28 to 1,256 s each on 4 vCPUs (AMD EPYC, Intel Xeon)."]}